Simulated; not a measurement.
{"material": "Si/Si₀.₅Ge₀.₅ on Si(001)", "family": "junctions of silicon, germanium and tin", "design": {"substrate": "Si", "face": "001", "first": "Si", "second": "Si0.5Ge0.5"}, "junction": "Si/Si₀.₅Ge₀.₅ on Si(001)", "substrate": "Si", "face": "001", "method": "VASP. Each layer is strained to the substrate's lattice and relaxed in r²SCAN+rVV10. Its band edges are HSE06's, plus the shift that spin–orbit coupling gives the valence edge in r²SCAN. A superlattice of the two, relaxed in r²SCAN, lines them up. An alloy's conduction edge is the centre of its lowest unfolded valley. Its valence edge comes from the centre of its cell's three top levels, split again by the standard three-band formula, with its parents' calculated splitting under this strain and the cell's own strength of spin–orbit coupling.", "check_against_measurements": {"summary": "Against 19 measured junctions on (001), the barrier for holes missed by 0.10 eV on average, which passed narrowly. Most were measured by only one laboratory each, 17 have pure silicon as one side, and only three differ in tin, by up to 10%. The four barriers for electrons all join silicon to alloys with at most 35% germanium, so those in germanium-rich or tin alloys are unchecked, as are junctions of germanium with its tin alloys, the (110) face and the gaps.", "properties": {"barrier for holes": {"bar": "met", "least_change_taken_as_resolved": "0.2 eV"}, "barrier for electrons": {"bar": "missed, with only four measured junctions against the six needed, though those were 0.05 eV off on average", "least_change_taken_as_resolved": "0.2 eV"}}}, "limits": "The atoms are at rest and the interfaces abrupt. Each layer is taken as coherent and uniform, whether or not it could be grown so. This method's gaps are mostly too small, by up to about 0.3 eV in cubic III–V compounds, 0.5 in cubic II–VI ones and 0.9 in ZnO, so it can close a narrow gap that is really open. Against the centre of the top levels in cells of 256 atoms, in r²SCAN without spin–orbit coupling, an alloy's valence edge was mostly within 0.04 eV, but up to 0.12 too low in alloys of very unlike anions, whose highest, partly localised level lay up to 0.18 above it. The small cell also mixes the valleys, so the conduction edge can lie 0.3 eV above the cell's lowest level, and is then uncertain by about 0.1.", "definition": "A barrier is the step in energy that a carrier meets in passing from the first layer into the second, as the mean of the superlattice's two interfaces. For electrons it is the second layer's conduction edge less the first's, and for holes the first layer's valence edge less the second's.", "barriers_eV": {"HSE06": {"electrons": 0.18, "holes": -0.478}, "HSE06 with spin–orbit coupling": {"electrons": 0.18, "holes": -0.522}}, "alignment_as_calculated": "of type II, with electrons in the first layer and holes in the second, whose edges lie 0.60 eV apart, though its smaller barrier is near enough to zero for the method's error to change the type", "first_layer": {"material": "Si", "cell": "four atoms", "unstrained_a_by_Vegards_law_A": 5.432, "mean_strain_in_plane_percent": 0.0, "strain_along_growth_axis_percent": 0.0, "mean_tensile_stress_in_plane_GPa": 0.0, "mean_bond_lengths_A": {"Si–Si": 2.352}, "band_gap_eV": {"HSE06": 1.138, "HSE06 with spin–orbit coupling": 1.123}, "HSE06_valleys_above_conduction_edge_eV": {"Δ": [-0.0, -0.0, 0.0], "X": [0.15, 0.15, 0.15], "L": [1.1, 1.1, 1.1, 1.1], "Γ": [2.18]}, "r2SCAN_splitting_of_top_two_valence_bands_eV": 0.0, "structure_before_relaxing": {"cell_A": [[3.841, 0.0, 0.0], [0.0, 3.841, 0.0], [0.0, 0.0, 5.432]], "symbols": ["Si", "Si", "Si", "Si"], "positions_A": [[0.0, 0.0, 0.679], [1.92, 0.0, 2.037], [1.92, 1.92, 3.395], [0.0, 1.92, 4.753]]}, "structure_after_relaxing": {"cell_A": [[3.841, 0.0, 0.0], [0.0, 3.841, 0.0], [0.0, 0.0, 5.432]], "symbols": ["Si", "Si", "Si", "Si"], "positions_A": [[0.0, 0.0, 0.679], [1.92, 0.0, 2.037], [1.92, 1.92, 3.395], [0.0, 1.92, 4.753]]}}, "second_layer": {"material": "Si0.5Ge0.5", "cell": "one special quasirandom structure of 32 atoms", "unstrained_a_by_Vegards_law_A": 5.541, "mean_strain_in_plane_percent": -1.97, "strain_along_growth_axis_percent": 1.21, "mean_tensile_stress_in_plane_GPa": -3.2, "mean_bond_lengths_A": {"Ge–Ge": 2.419, "Si–Ge": 2.377, "Si–Si": 2.34}, "band_gap_eV": {"HSE06": 0.84, "HSE06 with spin–orbit coupling": 0.781}, "HSE06_valleys_above_conduction_edge_eV": {"Δ": [0.0, 0.0, 0.27], "X": [0.16, 0.16, 0.37], "L": [0.61, 0.61, 0.61, 0.61], "Γ": [1.84]}, "splitting_of_top_two_valence_bands_from_its_parents_under_this_strain_eV": 0.091, "small_cells_own_highest_level_above_the_valence_edge_eV": 0.003, "structure_before_relaxing": {"cell_A": [[7.682, 0.0, 0.0], [0.0, 7.682, 0.0], [0.0, 0.0, 11.291]], "symbols": ["Ge", "Si", "Ge", "Ge", "Ge", "Ge", "Si", "Ge", "Si", "Si", "Si", "Ge", "Si", "Ge", "Ge", "Ge", "Ge", "Si", "Si", "Si", "Ge", "Ge", "Ge", "Si", "Si", "Si", "Ge", "Si", "Si", "Ge", "Si", "Si"], "positions_A": [[0.0, 0.0, 0.706], [1.92, 0.0, 2.117], [1.92, 1.92, 3.528], [0.0, 1.92, 4.94], [0.0, 0.0, 6.351], [1.92, 0.0, 7.762], [1.92, 1.92, 9.174], [0.0, 1.92, 10.585], [0.0, 3.841, 0.706], [1.92, 3.841, 2.117], [1.92, 5.762, 3.528], [0.0, 5.762, 4.94], [0.0, 3.841, 6.351], [1.92, 3.841, 7.762], [1.92, 5.762, 9.174], [0.0, 5.762, 10.585], [3.841, 0.0, 0.706], [5.762, 0.0, 2.117], [5.762, 1.92, 3.528], [3.841, 1.92, 4.94], [3.841, 0.0, 6.351], [5.762, 0.0, 7.762], [5.762, 1.92, 9.174], [3.841, 1.92, 10.585], [3.841, 3.841, 0.706], [5.762, 3.841, 2.117], [5.762, 5.762, 3.528], [3.841, 5.762, 4.94], [3.841, 3.841, 6.351], [5.762, 3.841, 7.762], [5.762, 5.762, 9.174], [3.841, 5.762, 10.585]]}, "structure_after_relaxing": {"cell_A": [[7.682, 0.0, 0.0], [0.0, 7.682, 0.0], [0.0, 0.0, 11.216]], "symbols": ["Ge", "Si", "Ge", "Ge", "Ge", "Ge", "Si", "Ge", "Si", "Si", "Si", "Ge", "Si", "Ge", "Ge", "Ge", "Ge", "Si", "Si", "Si", "Ge", "Ge", "Ge", "Si", "Si", "Si", "Ge", "Si", "Si", "Ge", "Si", "Si"], "positions_A": [[0.0, 0.0, 0.758], [1.938, -0.028, 2.129], [1.951, 1.935, 3.479], [-0.03, 1.951, 4.885], [-0.0, -0.0, 6.312], [1.938, 0.031, 7.741], [1.95, 1.939, 9.139], [0.031, 1.951, 10.538], [0.0, 3.841, 0.753], [1.935, 3.868, 2.077], [1.951, 5.746, 3.479], [0.03, 5.731, 4.885], [-0.0, 3.841, 6.31], [1.935, 3.811, 7.681], [1.95, 5.745, 9.139], [-0.031, 5.731, 10.538], [3.841, -0.0, 0.699], [5.744, 0.028, 2.129], [5.731, 1.936, 3.479], [3.868, 1.95, 4.885], [3.841, -0.0, 6.253], [5.744, -0.031, 7.741], [5.732, 1.937, 9.139], [3.813, 1.95, 10.536], [3.841, 3.841, 0.7], [5.747, 3.814, 2.077], [5.731, 5.747, 3.479], [3.814, 5.732, 4.885], [3.841, 3.841, 6.257], [5.747, 3.871, 7.681], [5.732, 5.743, 9.139], [3.869, 5.732, 10.536]]}}, "superlattice_before_relaxing": {"cell_A": [[7.682, 0.0, 0.0], [0.0, 7.682, 0.0], [0.0, 0.0, 33.12]], "symbols": ["Si", "Si", "Si", "Si", "Si", "Si", "Si", "Si", "Si", "Si", "Si", "Si", "Si", "Si", "Si", "Si", "Si", "Si", "Si", "Si", "Si", "Si", "Si", "Si", "Si", "Si", "Si", "Si", "Si", "Si", "Si", "Si", "Si", "Si", "Si", "Si", "Si", "Si", "Si", "Si", "Si", "Si", "Si", "Si", "Si", "Si", "Si", "Si", "Ge", "Si", "Ge", "Ge", "Ge", "Ge", "Si", "Ge", "Si", "Si", "Si", "Ge", "Si", "Ge", "Ge", "Ge", "Ge", "Si", "Si", "Si", "Ge", "Ge", "Ge", "Si", "Si", "Si", "Ge", "Si", "Si", "Ge", "Si", "Si", "Ge", "Si", "Ge", "Ge", "Si", "Si", "Si", "Ge", "Ge", "Si", "Si", "Si", "Si", "Si", "Ge", "Si"], "positions_A": [[0.0, 0.0, 0.679], [1.92, 0.0, 2.037], [1.92, 1.92, 3.395], [0.0, 1.92, 4.753], [0.0, 0.0, 6.111], [1.92, 0.0, 7.469], [1.92, 1.92, 8.827], [0.0, 1.92, 10.185], [0.0, 0.0, 11.543], [1.92, 0.0, 12.901], [1.92, 1.92, 14.259], [0.0, 1.92, 15.617], [0.0, 3.841, 0.679], [1.92, 3.841, 2.037], [1.92, 5.762, 3.395], [0.0, 5.762, 4.753], [0.0, 3.841, 6.111], [1.92, 3.841, 7.469], [1.92, 5.762, 8.827], [0.0, 5.762, 10.185], [0.0, 3.841, 11.543], [1.92, 3.841, 12.901], [1.92, 5.762, 14.259], [0.0, 5.762, 15.617], [3.841, 0.0, 0.679], [5.762, 0.0, 2.037], [5.762, 1.92, 3.395], [3.841, 1.92, 4.753], [3.841, 0.0, 6.111], [5.762, 0.0, 7.469], [5.762, 1.92, 8.827], [3.841, 1.92, 10.185], [3.841, 0.0, 11.543], [5.762, 0.0, 12.901], [5.762, 1.92, 14.259], [3.841, 1.92, 15.617], [3.841, 3.841, 0.679], [5.762, 3.841, 2.037], [5.762, 5.762, 3.395], [3.841, 5.762, 4.753], [3.841, 3.841, 6.111], [5.762, 3.841, 7.469], [5.762, 5.762, 8.827], [3.841, 5.762, 10.185], [3.841, 3.841, 11.543], [5.762, 3.841, 12.901], [5.762, 5.762, 14.259], [3.841, 5.762, 15.617], [0.0, 0.0, 17.054], [1.938, 7.654, 18.425], [1.951, 1.935, 19.775], [7.652, 1.951, 21.181], [7.682, 7.682, 22.608], [1.938, 0.031, 24.037], [1.95, 1.939, 25.435], [0.031, 1.951, 26.834], [0.0, 3.841, 17.049], [1.935, 3.868, 18.373], [1.951, 5.746, 19.775], [0.03, 5.731, 21.181], [7.682, 3.841, 22.606], [1.935, 3.811, 23.977], [1.95, 5.745, 25.435], [7.651, 5.731, 26.834], [3.841, 7.682, 16.995], [5.744, 0.028, 18.425], [5.731, 1.936, 19.775], [3.868, 1.95, 21.181], [3.841, 7.682, 22.549], [5.744, 7.651, 24.037], [5.732, 1.937, 25.435], [3.813, 1.95, 26.832], [3.841, 3.841, 16.996], [5.747, 3.814, 18.373], [5.731, 5.747, 19.775], [3.814, 5.732, 21.181], [3.841, 3.841, 22.553], [5.747, 3.871, 23.977], [5.732, 5.743, 25.435], [3.869, 5.732, 26.832], [0.0, 0.0, 28.27], [1.938, 7.654, 29.642], [1.951, 1.935, 30.991], [7.652, 1.951, 32.398], [0.0, 3.841, 28.265], [1.935, 3.868, 29.589], [1.951, 5.746, 30.991], [0.03, 5.731, 32.398], [3.841, 7.682, 28.211], [5.744, 0.028, 29.641], [5.731, 1.936, 30.991], [3.868, 1.95, 32.398], [3.841, 3.841, 28.212], [5.747, 3.814, 29.589], [5.731, 5.747, 30.991], [3.814, 5.732, 32.398]]}, "superlattice_after_relaxing": {"cell_A": [[7.682, 0.0, 0.0], [0.0, 7.682, 0.0], [0.0, 0.0, 33.12]], "symbols": ["Si", "Si", "Si", "Si", "Si", "Si", "Si", "Si", "Si", "Si", "Si", "Si", "Si", "Si", "Si", "Si", "Si", "Si", "Si", "Si", "Si", "Si", "Si", "Si", "Si", "Si", "Si", "Si", "Si", "Si", "Si", "Si", "Si", "Si", "Si", "Si", "Si", "Si", "Si", "Si", "Si", "Si", "Si", "Si", "Si", "Si", "Si", "Si", "Ge", "Si", "Ge", "Ge", "Ge", "Ge", "Si", "Ge", "Si", "Si", "Si", "Ge", "Si", "Ge", "Ge", "Ge", "Ge", "Si", "Si", "Si", "Ge", "Ge", "Ge", "Si", "Si", "Si", "Ge", "Si", "Si", "Ge", "Si", "Si", "Ge", "Si", "Ge", "Ge", "Si", "Si", "Si", "Ge", "Ge", "Si", "Si", "Si", "Si", "Si", "Ge", "Si"], "positions_A": [[-0.0, -0.0, 0.687], [1.928, 0.005, 2.025], [1.924, 1.918, 3.394], [-0.002, 1.92, 4.746], [0.0, 0.0, 6.107], [1.92, 0.0, 7.468], [1.921, 1.92, 8.828], [0.0, 1.919, 10.187], [0.0, 0.0, 11.549], [1.919, -0.002, 12.912], [1.916, 1.927, 14.262], [0.005, 1.942, 15.628], [-0.0, 3.841, 0.697], [1.928, 3.836, 2.034], [1.924, 5.764, 3.385], [0.002, 5.762, 4.746], [0.0, 3.841, 6.107], [1.92, 3.841, 7.469], [1.921, 5.762, 8.828], [-0.0, 5.763, 10.187], [0.0, 3.841, 11.542], [1.919, 3.843, 12.901], [1.916, 5.756, 14.271], [-0.005, 5.74, 15.628], [3.841, 0.0, 0.653], [5.754, -0.005, 2.025], [5.758, 1.918, 3.385], [3.843, 1.92, 4.752], [3.841, 0.0, 6.11], [5.762, -0.0, 7.468], [5.761, 1.92, 8.828], [3.841, 1.919, 10.188], [3.841, 0.0, 11.552], [5.763, 0.002, 12.912], [5.766, 1.926, 14.271], [3.836, 1.943, 15.614], [3.841, 3.841, 0.663], [5.754, 3.846, 2.034], [5.758, 5.764, 3.394], [3.839, 5.762, 4.752], [3.841, 3.841, 6.11], [5.762, 3.841, 7.469], [5.761, 5.762, 8.828], [3.841, 5.763, 10.188], [3.841, 3.841, 11.545], [5.763, 3.839, 12.901], [5.766, 5.755, 14.262], [3.846, 5.739, 15.614], [0.0, 0.0, 17.022], [1.929, 7.66, 18.415], [1.947, 1.937, 19.766], [7.649, 1.951, 21.175], [7.682, 7.682, 22.606], [1.939, 0.032, 24.036], [1.951, 1.94, 25.438], [0.032, 1.953, 26.841], [0.0, 3.841, 17.006], [1.927, 3.862, 18.352], [1.947, 5.743, 19.757], [0.033, 5.731, 21.175], [7.682, 3.841, 22.601], [1.936, 3.81, 23.976], [1.95, 5.744, 25.438], [7.65, 5.729, 26.841], [3.841, 7.682, 17.0], [5.753, 0.022, 18.415], [5.735, 1.939, 19.757], [3.87, 1.95, 21.168], [3.841, 7.682, 22.543], [5.743, 7.65, 24.036], [5.732, 1.938, 25.439], [3.814, 1.953, 26.839], [3.841, 3.841, 16.988], [5.755, 3.82, 18.352], [5.735, 5.745, 19.766], [3.812, 5.732, 21.168], [3.841, 3.841, 22.545], [5.746, 3.872, 23.976], [5.731, 5.742, 25.438], [3.868, 5.729, 26.839], [-0.0, 0.0, 28.276], [1.939, 7.652, 29.647], [1.954, 1.928, 31.001], [7.657, 1.926, 32.411], [-0.0, 3.841, 28.28], [1.936, 3.87, 29.608], [1.954, 5.753, 31.01], [0.025, 5.756, 32.411], [3.841, 7.682, 28.215], [5.743, 0.03, 29.647], [5.728, 1.929, 31.01], [3.862, 1.927, 32.421], [3.841, 3.841, 28.225], [5.746, 3.812, 29.608], [5.728, 5.754, 31.001], [3.82, 5.755, 32.421]]}, "run_times": ["r²SCAN+rVV10 relaxation of a strained layer in VASP, 2 runs (4 to 32 atoms): 43 to 933 s each on 16 vCPUs (AMD EPYC, Intel Xeon).", "r²SCAN and HSE06 levels of a strained layer in VASP, 2 runs (4 to 32 atoms): 32 to 1,460 s each on 16 vCPUs (Intel Xeon).", "r²SCAN levels of a strained layer, without and with spin–orbit coupling, in VASP, 2 runs (4 to 32 atoms): 29 to 631 s each on 16 vCPUs (AMD EPYC, Intel Xeon).", "r²SCAN relaxation of the superlattice in VASP (96 atoms): 575 s on 60 vCPUs (Intel Xeon)."]}